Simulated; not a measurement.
{"formula": "SrCaZnSbP", "space_group": "Cmc2_1", "property": "Seebeck coefficient against doping and temperature", "of": {"carriers": "holes"}, "method": {"name": "Boltzmann equation at a constant relaxation time, on r²SCAN's bands with spin–orbit coupling and without rVV10", "program": "The DFT code and BoltzTraP2 26.3.1", "known_error": "In our tests on 18 doped crystals with gaps under 1 eV in r²SCAN, it missed 76 measured coefficients by 24 μV/K in the median, and nine in ten by under 100. Our checks add no k-points between the lines that a note describes, so a value can occasionally be off by several times what they show, above all where many bands cross near an edge, as in a supercell."}, "notes": ["The undoped values hang on the gap, and the coefficient above all on the assumption that electrons and holes have the same relaxation time. At 300 K they hold only for a perfect crystal, since a real one's defects can outnumber so few carriers.", "Each mass is that of one parabolic band with as many holes and the same conductivity or Seebeck coefficient. Those are of the holes alone, and count the undoped crystal's own among them.", "The values without an axis are for grains of all orientations side by side.", "While one sign of carrier conducts, the coefficient depends on how the relaxation time changes with energy, and not on its length. The second set of values has scattering in proportion to the density of states, which in doped crystals missed measurements by more, nearly always falling short, and sometimes had the wrong sign.", "The highest power factor is sought among the dopings of 10¹⁷ to 10²¹ per cm³ that give the coefficient the carriers' own sign, and leave the Fermi level within 0.5 eV of the gap.", "Doping only moves the Fermi level in the static crystal's bands, which is crude at 10²¹ per cm³. Phonon drag and polarons are left out, and whether the crystal can be so doped or so heated isn't calculated."], "caution": "Some of these results are doubtful; see the notes after them.", "values": {"net_doping_per_cm3": [1e+18, 1e+19, 1e+20, 1e+21], "seebeck_coefficient_microvolt_per_K": {"300 K": [342, 158, 48, null], "600 K": [232, 238, 94, null], "900 K": [120, 203, 134, null]}, "seebeck_coefficient_with_scattering_by_density_of_states_microvolt_per_K": {"300 K": [296, 114, 18, null], "600 K": [292, 184, 42, null], "900 K": [203, 193, 68, null]}, "seebeck_coefficient_by_axis_microvolt_per_K": {"a": {"300 K": [343, 158, 49, null], "600 K": [285, 240, 95, null], "900 K": [186, 231, 137, null]}, "b": {"300 K": [341, 159, 48, null], "600 K": [285, 240, 92, null], "900 K": [204, 235, 127, null]}, "c": {"300 K": [338, 157, 47, null], "600 K": [13, 223, 91, null], "900 K": [-106, 64, 127, null]}}, "conductivity_over_relaxation_time_1e18_per_ohm_m_s": {"300 K": [0.12, 1.2, 9.0, null], "600 K": [0.24, 1.1, 8.5, null], "900 K": [0.94, 1.4, 8.0, null]}, "conductivity_over_relaxation_time_by_axis_1e18_per_ohm_m_s": {"a": {"300 K": [0.26, 2.5, 19, null], "600 K": [0.48, 2.3, 19, null], "900 K": [1.8, 2.8, 17, null]}, "b": {"300 K": [0.048, 0.47, 3.7, null], "600 K": [0.091, 0.43, 3.5, null], "900 K": [0.33, 0.53, 3.2, null]}, "c": {"300 K": [0.052, 0.5, 3.8, null], "600 K": [0.14, 0.46, 3.6, null], "900 K": [0.65, 0.71, 3.3, null]}}, "undoped_seebeck_coefficient_microvolt_per_K": {"300 K": 265, "600 K": 144, "900 K": 104}, "undoped_seebeck_coefficient_with_scattering_by_density_of_states_microvolt_per_K": {"300 K": 550, "600 K": 292, "900 K": 202}, "undoped_seebeck_coefficient_by_axis_microvolt_per_K": {"a": {"300 K": 406, "600 K": 229, "900 K": 174}, "b": {"300 K": 315, "600 K": 231, "900 K": 196}, "c": {"300 K": -146, "600 K": -132, "900 K": -128}}, "undoped_conductivity_over_relaxation_time_1e18_per_ohm_m_s": {"300 K": 0.0031, "600 K": 0.19, "900 K": 0.91}, "undoped_conductivity_over_relaxation_time_by_axis_1e18_per_ohm_m_s": {"a": {"300 K": 0.0059, "600 K": 0.37, "900 K": 1.8}, "b": {"300 K": 0.0012, "600 K": 0.071, "900 K": 0.32}, "c": {"300 K": 0.0022, "600 K": 0.14, "900 K": 0.66}}, "undoped_carriers_of_each_sign_per_cm3": {"300 K": 1.9e+16, "600 K": 1.3e+18, "900 K": 6.9e+18}, "fermi_level_below_the_valence_band_top_eV": {"300 K": [-0.04, 0.04, 0.21, null], "600 K": [-0.1, 0.0, 0.2, null], "900 K": [-0.1, -0.05, 0.17, null]}, "conductivity_mass_in_electron_masses": {"300 K": [0.24, 0.24, 0.31, null], "600 K": [0.27, 0.27, 0.33, null], "900 K": [0.3, 0.31, 0.36, null]}, "seebeck_mass_in_electron_masses": {"300 K": [0.31, 0.31, 0.35, null], "600 K": [0.32, 0.32, 0.36, null], "900 K": [0.34, 0.35, 0.38, null]}, "highest_power_factor_over_relaxation_time_1e10_W_per_m_K2_s": {"300 K": 2.9, "600 K": 8.0, "900 K": 14}, "doping_at_that_power_factor_per_cm3": {"300 K": 1e+19, "600 K": 5e+19, "900 K": 1e+20}, "seebeck_coefficient_at_that_power_factor_microvolt_per_K": {"300 K": 138, "600 K": 132, "900 K": 126}, "gap_of_these_bands_eV": 0.33}, "structure": {"cell": {"a": 4.272, "b": 17.81, "c": 7.123}, "sites": [["Sr", "4a", 0, 0.0093, 0], ["Ca", "4a", 0, 0.1915, 0.2372], ["Zn", "4a", 0, 0.3642, 0.0627], ["Sb", "4a", 0, 0.1708, 0.7522], ["P", "4a", 0, 0.4225, 0.7712]], "relaxed_in": "r²SCAN+rVV10", "starting_structure": "a calculated one from the Open Quantum Materials Database"}, "ground_state": {"method": "r²SCAN+rVV10", "program": "dft", "energy_above_hull_meV_per_atom": 55, "magnetic_order": "none"}, "notes_on_the_results": {"notes": ["The undoped crystal's own electrons and holes change the coefficient by 10 μV/K or more up to 10¹⁸ per cm³ at 600 K and up to 10¹⁹ at 900 K, and the second set's often at heavier doping and lower temperature too. Those values hang on the gap, and on giving electrons and holes the same relaxation time. r²SCAN usually makes a gap too narrow. HSE06 gives these bands a gap of 0.61 eV.", "The bands have a gap of 0.33 eV, against a gap of 0.37 eV without spin–orbit coupling.", "Within 0.3 eV of their top, the valence bands have maxima at Γ (one valley).", "The sums count the calculated bands' states within 1.2 eV of the band edges, with BoltzTraP2's limit on the Fermi function's argument (fd._FD_XMAX) set to 60. For the second set, our script finds the mean squared velocity at each energy in bins of 0.005 meV, on up to eight randomly shifted k-meshes.", "BoltzTraP2 interpolated the bands from 496 k-points that symmetry leaves distinct, and misses further points near the edges by about 1 meV. The crystal's lattice planes lie up to 8.9 Å apart, so each k-point near a band edge was put on a line of 12 across the zone, at right angles to those planes. As a check, the sums were repeated with lines of half as many, and with a Fourier series that is smoother from one line to the next, each time with other random shifts. That changes the given tables of Seebeck coefficients and conductivities by 1% or less, with a coefficient's size taken as at least 86 μV/K and at most 500.", "A null Seebeck coefficient at one doping is where the Fermi level would lie over 0.5 eV beyond the gap, which wasn't calculated.", "The remaining notes are on the crystal's structure and ground state.", "In r²SCAN+rVV10, a gap as narrow as this crystal's is often half the real one, or less."]}, "run_times": {"this_property": ["r²SCAN single point, 2 runs (10 atoms): 10 s (40 k-points) and 20 s (162 k-points) on 4 vCPUs (AMD EPYC).", "r²SCAN single point with band energies (10 atoms, 120 k-points, bands at 119 k-points): 16 s on 16 vCPUs (AMD EPYC).", "r²SCAN single point with band energies, 2 runs (10 atoms, 120 k-points): 19 s (bands at 7 k-points) and 20 s (bands at 24 k-points) on 4 vCPUs (AMD EPYC).", "r²SCAN+SOC single point with band energies, 4 runs (10 atoms, 80 k-points): from 25 s (bands at 43 k-points) to 40 s (bands at 103 k-points) on 16 vCPUs (AMD EPYC), summing to 2.0 min.", "r²SCAN+SOC single point with band energies, 2 runs (10 atoms, 80 k-points, bands at 126 k-points): 4.7 to 6.0 min each on 4 vCPUs (Intel Xeon).", "BoltzTraP2, band interpolation and Boltzmann transport, 3 runs (10 atoms, 12 bands): from 19 s to 31 s (both of those: 496 irreducible k-points) on 4 vCPUs (AMD EPYC), summing to 79 s.", "BoltzTraP2, band interpolation and search for valleys (10 atoms, 12 bands, 250 irreducible k-points): 7 s on 4 vCPUs (Intel Xeon).", "Together these used 90 vCPU-minutes."]}}